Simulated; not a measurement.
{"formula": "Ba2YTaO6", "space_group": "Fm-3m", "property": "point defect", "of": {"defect": "Zr on Y's site"}, "method": {"name": "r²SCAN supercell at one k-point, searched from several starting structures in PBEsol, corrected for its size, and set against HSE06's band edges", "program": "VASP 6.6.1, with our DFT code for the band edges and the permittivity, and pydefect 0.10.1 for the correction"}, "notes": ["Charges from +1 to −1 were calculated, in a supercell of 60 atoms whose images lie 10.4 Å apart. There, at one mean-value k-point, away from Γ, VASP relaxed ten defect structures with PBEsol, and then, with r²SCAN, the best at each charge that the defect held. A relaxation stops, often at its first step in the second functional, once it is predicted to gain under 4 meV more in the first or 8 meV in the second, and that gain is counted. One that runs out of steps may have up to 50 meV left. The size correction (after Kumagai and Oba) uses a static permittivity of 44.", "Only the nearest neighbours are listed, so longer bonds may be left out. In such a compound of Ta, HSE06's gap may be too wide as well as too narrow, and the levels' depths err with it. The edges' error also passes into the formation energies of charged states, and of those with a shallow or localised carrier.", "The remaining notes are on the crystal's structure and ground state.", "In a wide-gap oxide of Ti, V, Nb, Ta, Mo or W, the gap in r²SCAN is typically 0 to 15% below the measured edge of absorption, by our tests."], "caution": "Some of these results are doubtful; see the notes after them.", "values": {"host_band_gap_eV": 4.96, "stable_charges": [1, 0], "transition_levels": [{"charges": "+1/0", "above_valence_band_eV": 4.96, "below_conduction_band_eV": 0.01, "kind": "shallow donor"}], "formation_energy_with_fermi_level_at_valence_band_top_eV": {"+1": -4.24, "0": 0.72}, "formation_energy_with_fermi_level_in_mid_gap_eV": -1.76, "growth_for_these_energies": {"favours_the_defect": "most", "chemical_potentials_from_elements_at_0_K_eV": {"Zr": -2.07, "Y": -2.93}, "in_equilibrium_with": ["elemental Ta", "solid Ba₅Ta₄O₁₅ from the Materials Project", "solid BaZrO₃ from the Materials Project"]}}, "structure": {"cell": {"a": 8.458}, "sites": [["Ba", "8c", 0.25, 0.25, 0.25], ["Y", "4a", 0, 0, 0], ["Ta", "4b", 0.5, 0.5, 0.5], ["O", "24e", 0.2643, 0, 0]], "relaxed_in": "r²SCAN", "starting_structure": "a calculated one from the Materials Project"}, "ground_state": {"method": "r²SCAN", "program": "our DFT code", "energy_above_hull_meV_per_atom": 0, "magnetic_order": "none"}, "notes_on_the_results": {"notes": ["The perfect crystal gains by a distortion that a defect or a carrier set off in another calculation, so it is probably unstable at 0 K, and these numbers are for the undistorted form.", "Aligned by the mean electrostatic potential, HSE06's valence-band top lies 0.72 eV below r²SCAN's, and its conduction-band bottom 0.28 eV above r²SCAN's, whose gap is 3.96 eV with the supercell's settings. These values leave out spin–orbit coupling, which narrows the ground state's gap by 0.07 eV. Unless it is said below, a deep level stays put while those edges move, so its depth changes by that edge's shift.", "The level (+1/0) is shallow: no deeper state of its electron was found by a search that began in PBEsol, and a hydrogen-like model with a calculated band mass of 0.87 free-electron masses binds it by under 0.01 eV.", "At a charge of +1, it has 6 O at 2.13 Å, where Y had 6 O at 2.24 Å.", "Where Zr has a partly filled d or f shell, its levels are less sure, since r²SCAN misplaces such a shell. At a charge of −1 the extra electrons spread widely from each of the search's usual starting structures that settled in PBEsol, whose conduction band lies too low. So three distorted starting structures were relaxed again at a k-point where that band lies 0.12 eV higher. None gave a settled structure with those electrons localised in the gap. A DX centre isn't ruled out.", "With the Fermi level at the valence-band top, the formation energy is 6.09 eV at a charge of −1. By these runs that charge is never stable, and in a larger cell the defect may not keep it.", "O₂ is taken as no richer than at 1000 K and 1 bar, and all else is at 0 K. With the Fermi level less than 4.24 eV above the valence-band top its energy is below zero, so it would form until it had pushed the Fermi level back.", "Another form of this crystal is 1 meV per atom lower, so this one may be unstable to a distortion that this supercell can't hold."], "on_the_method": {"known_error": "Twenty donors' levels were 0.15 eV from measured ones on average, but the seven deeper than 0.1 eV were 0.4 off and the worst 1.4; formation energies were 0.5 eV off for Schottky and Frenkel pairs, nearly all in halides, and a like calculation of neutral oxygen vacancies was 0.8 eV off."}}, "run_times": {"this_property": ["Our DFT code, HSE06 single point (10 atoms, 4×4×4 k-mesh): 15 s on 16 vCPUs (AMD EPYC).", "Our DFT code, r²SCAN single point with band energies (10 atoms, 5×5×5 k-mesh, bands at 4 k-points): 6 s on 4 vCPUs (AMD EPYC).", "Our DFT code, r²SCAN DFPT Γ-point phonons, permittivity and Born charges with their ground state (10 atoms, 4×4×4 k-mesh, further k-points of its own for the field's response): 40 s on 4 vCPUs (Intel Xeon).", "pydefect, finite-size charge corrections, 13 runs: 2 s each on 4 vCPUs, summing to 26 s.", "Its runs, timed or not, include those on the perfect crystal, and any on an element, but not those behind its hull of competing phases."]}}